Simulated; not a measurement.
{"formula": "Hf10Ge7", "space_group": "P-31m", "property": "electric field gradients and quadrupole couplings", "method": {"name": "r²SCAN", "program": "dft", "known_error": "In our tests on 74 crystals, 83 quadrupole couplings of various elements lay typically 10% from the measured ones, and within 25% four times in five, though small ones can be far off."}, "notes": ["The gradients are for atoms at rest. Vzz is the tensor's principal value of largest size. A coupling is the size of eQVzz/h, for the isotope's tabulated quadrupole moment Q (Stone, IAEA, INDC(NDS)-0833, 2021). A site's number counts its element's sites in the structure's order.", "Spin–orbit coupling is left out, which can move the gradients at and beside Hf. In our tests it moved some heavy elements' by next to nothing, and Bi's in Bi₂Se₃ by over half."], "caution": "Some of these results are doubtful; see the notes after them.", "structure": {"cell": {"a": 8.076, "c": 5.641}, "sites": [["Hf", "2c", "1/3", "2/3", 0], ["Hf", "2d", "1/3", "2/3", 0.5], ["Hf", "6k", 0.2632, 0, 0.2628], ["Ge", "1a", 0, 0, 0], ["Ge", "6k", 0.3901, 0, 0.7532]], "relaxed_in": "r²SCAN", "starting_structure": "a guess, made by putting other elements into a known structure and scaling its cell"}, "values": {"sites": {"Hf1": {"Vzz_1e21_V_per_m2": 1.48, "asymmetry": 0.0, "isotope": "177Hf", "quadrupole_coupling_size_MHz": 121, "highest_NQR_line_MHz": 25.9}, "Hf2": {"Vzz_1e21_V_per_m2": null}, "Hf3": {"Vzz_1e21_V_per_m2": 11.9, "asymmetry": 0.05, "isotope": "177Hf", "quadrupole_coupling_size_MHz": 966, "highest_NQR_line_MHz": 207}, "Ge1": {"Vzz_1e21_V_per_m2": -1.84, "asymmetry": 0.0, "Vzz_axis": "along c", "isotope": "73Ge", "quadrupole_coupling_size_MHz": 8.71, "highest_NQR_line_MHz": 1.45}, "Ge2": {"Vzz_1e21_V_per_m2": 6.48, "asymmetry": 0.41, "Vzz_axis": "at 87° to its shortest bond (to Hf)", "isotope": "73Ge", "quadrupole_coupling_size_MHz": 30.7, "highest_NQR_line_MHz": 5.05}}}, "ground_state": {"method": "r²SCAN", "program": "dft", "energy_above_hull_meV_per_atom": 26, "magnetic_order": "none"}, "notes_on_the_results": {"notes": ["In 10²¹ V/m², Vzz comes out as +0.88 (asymmetry 0.00) at Hf2. That isn't given as a value, since it changes much with the k-points.", "By Löwdin's projections, Ge1's p orbital along the axis of Vzz holds 1.12 electrons, and the two across it 1.02 each on average; Ge2's p orbital along the axis of Vzz holds 0.99 electrons, and the two across it 1.08 each on average. These counts move charge from anions to cations, so they compare only between sites with like neighbours, and to about 0.03 electron. In our tests an imbalance of under 0.2 electron followed the gradient poorly.", "At Hf1 and Hf3, a coarser mesh of k-points may change the gradient by up to a quarter, or by 0.04 × 10²¹ V/m² where it is small."]}, "run_times": {"this_property": ["r²SCAN single point with electric field gradients, 2 runs (17 atoms): 12 s (324 k-points) and 37 s (704 k-points) on 16 vCPUs (AMD EPYC).", "r²SCAN single point (17 atoms, 324 k-points): 27 s on 16 vCPUs (AMD EPYC).", "Together these used 20 vCPU-minutes."]}}